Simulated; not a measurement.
{"formula": "Tl2BaFe3F12", "space_group": "C2/m", "property": "orbital make-up of the electronic states", "method": {"name": "r²SCAN+U (U = 2.5 eV on Fe), with Löwdin's projections of the states", "program": "our DFT code", "known_error": "In our tests on eleven compounds of Cr to Ni, VASP's U, which acts on other orbitals than our DFT code's, gave the d states 1 to 9 points more of the valence edge, in one made the lowest empty state another band's, and moved the d states' centre up by up to 0.4 eV and the anion's p down by up to 0.6 in the five where those were compared, while another choice of orbitals often changes a share by 10 to 60% of itself."}, "notes": ["Our DFT code projects the states on free atoms' orbitals, made orthogonal by Löwdin's method, and our own script averages over energy, so counts and shares are approximate.", "A shell's centre is the mean energy of the middle 80% of its filled states, over all its element's atoms, and its marks are the means around their 10% and 90% points. Its count includes its share of the bonds, so a formally empty shell has one too.", "What a shell has below the lowest energy that is counted, as in the 2s bands of N, O and F, is left out, so its count can be short.", "Energies are from the valence-band top, and states are counted down to −12 eV, or −17 for Tl 6s and Ba 5p. A shell may have gaps between its marks, so its centre is a mean and needn't be a level. Weight in a distant band can pull a mark far out, and the centre too.", "The U lowers the filled states of the shell that it acts on and raises the empty ones, so these figures depend on its size.", "The shares of the highest filled and the lowest empty state are means over any states that are degenerate with them. Those within 0.3 eV can differ, since a flatter band nearby can outweigh that state.", "Most metals' empty p shells aren't projected on, so their neighbours' counts and shares take in part of that weight.", "The empty d shell of Ba is projected on for the shares, and not for the counts.", "The d shell of Ba is wide enough to take in part of the neighbours' states, so its weight in the filled states can be too high.", "These states are calculated without spin–orbit coupling, which would split Ba 5p and Tl 6p.", "The remaining notes are on the crystal's structure and ground state.", "In our tests on five chlorides and bromides, the gap in r²SCAN with a U was up to 1.5 eV too narrow. We have tested no fluoride, whose gap may be several eV too narrow.", "r²SCAN+U can choose the wrong magnetic order, or give one to a crystal that really has none.", "With a U, an order of the d orbitals can distort a crystal far more than it really does."], "caution": "The crystal's structure or ground state is in some doubt; see the notes after the results.", "structure": {"cell": {"a": 12.295, "b": 7.59, "c": 7.238, "beta": 120.76}, "sites": [["Tl", "4i", 0.3712, 0, 0.6007], ["Ba", "2a", 0, 0, 0], ["Fe", "2c", 0, 0, 0.5], ["Fe", "4e", 0.25, 0.25, 0], ["F", "4i", 0.1343, 0, 0.4309], ["F", "4i", 0.2691, 0, 0.0907], ["F", "8j", 0.0881, 0.1895, 0.7523], ["F", "8j", 0.1609, 0.2822, 0.1501]], "relaxed_in": "r²SCAN+U (U = 2.5 eV on Fe)", "starting_structure": "a calculated one from the Alexandria database"}, "values": {"filled_shells": {"Tl 6s": {"electrons_per_atom": 1.9, "centre_eV": -3.83, "lower_mark_eV": -6.6, "upper_mark_eV": -2.5}, "Tl 6p": {"electrons_per_atom": 0.4, "centre_eV": -4.83, "lower_mark_eV": -6.7, "upper_mark_eV": -2.7}, "Ba 5p": {"electrons_per_atom": 5.9, "centre_eV": -12.01, "lower_mark_eV": -12.2, "upper_mark_eV": -10.7}, "Fe 3d": {"electrons_per_atom": 5.7, "centre_eV": -6.39, "lower_mark_eV": -9.2, "upper_mark_eV": -1.7}, "F 2p": {"electrons_per_atom": 5.7, "centre_eV": -5.11, "lower_mark_eV": -7.2, "upper_mark_eV": -3.7}}, "shares_within_0.3_eV_of_the_valence_band_top_percent": {"Fe 3d": 95, "F 2p": 5}, "shares_within_0.3_eV_of_the_conduction_band_bottom_percent": {"Fe 3d": 92, "F 2p": 7}, "shares_of_the_highest_filled_state_percent": {"Fe 3d": 94, "F 2p": 5}, "shares_of_the_lowest_empty_state_percent": {"Fe 3d": 92, "F 2p": 7}, "other_spins_edge_below_the_valence_band_top_eV": 1.58, "other_spins_edge_above_the_conduction_band_bottom_eV": 0.09, "top_and_bottom_have_opposite_spins": false}, "ground_state": {"method": "r²SCAN+U", "program": "our DFT code", "energy_above_hull_meV_per_atom": 8, "magnetic_order": "ferrimagnetic", "kind_of_order_is_decided_in_this_method": false}, "notes_on_the_results": {"notes": ["The highest energy at which Ba 5p holds most of the states is −11.91 eV, and the next band begins 1.10 eV above that.", "The remaining notes are on the crystal's structure and ground state.", "The crystal's relaxation began in space group R-3m with 18 atoms in the primitive cell, and didn't keep that symmetry.", "The magnetic order is undecided, since the lowest states are too close to rank with confidence.", "The electrons with a U may settle in several states, and this is the lowest that a search found in this cell."]}, "run_times": {"this_property": ["Our DFT code, r²SCAN+U single point with density of states, 2 runs (18 atoms, 5×5×5 k-mesh, 9×9×9 k-mesh for the density of states, spin-polarised): 4.2 to 5.1 min each on 16 vCPUs (Intel Xeon).", "Of these, the runs added for the analysis of the shells (methods run: r²SCAN+U) used 67 vCPU-minutes.", "Of these, the runs added for the analysis of the band edges (methods run: r²SCAN+U) used 82 vCPU-minutes.", "A calculation may also rest on runs that weren't added for it."]}}